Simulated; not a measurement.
{"formula": "HfRh6As4", "space_group": "P-6m2", "property": "orbital make-up of the electronic states", "method": {"name": "r²SCAN, with Löwdin's projections of the states", "program": "our DFT code", "known_error": "In our tests on 61 crystals, our DFT code and VASP agreed within 0.05 eV on a centre and 1 point on a share nine times in ten, but another choice of orbitals often changes a share by 10 to 60% of itself, and typically moves a centre by 0.1 eV, or by 0.3 for an early metal's d and 0.7 for a metal's p."}, "notes": ["Our DFT code projects the states on free atoms' orbitals, made orthogonal by Löwdin's method, and our own script averages over energy, so counts and shares are approximate.", "A shell's centre is the mean energy of the middle 80% of its filled states, over all its element's atoms, and its marks are the means around their 10% and 90% points. Its count includes its share of the bonds, so a formally empty shell has one too.", "Energies are from the Fermi level, and states are counted down to −12 eV, or −17 for Hf 5d, As 4s and As 4p. A shell may have gaps between its marks, so its centre is a mean and needn't be a level. Weight in a distant band can pull a mark far out, and the centre too.", "Densities of states are of both spins, and are converged to about 5%, except beside narrow peaks and in dips. Those at the Fermi level are averaged over about 0.1 eV, so beside a steep edge they take in its tail.", "The rest of the states lies in shells that aren't named, such as most elements' outer s, or in no orbital, as between the atoms. Most metals' empty p shells aren't projected on, so their neighbours' counts and shares take in part of that weight.", "These states are calculated without spin–orbit coupling, which would split Hf 5d."], "structure": {"cell": {"a": 7.265, "c": 3.673}, "sites": [["Hf", "1a", 0, 0, 0], ["Rh", "3j", 0.5322, 0.4678, 0], ["Rh", "3k", 0.1858, 0.8142, 0.5], ["As", "1c", "1/3", "2/3", 0], ["As", "3k", 0.811, 0.189, 0.5]], "relaxed_in": "r²SCAN", "starting_structure": "a calculated one, made by putting other elements into a structure from the Materials Project or the Crystallography Open Database and relaxing it with the learned potential PET-OMat"}, "values": {"filled_shells": {"Hf 5d": {"electrons_per_atom": 2.8, "centre_eV": -3.26, "lower_mark_eV": -8.1, "upper_mark_eV": -0.6}, "Rh 4d": {"electrons_per_atom": 8.2, "centre_eV": -3.03, "lower_mark_eV": -5.7, "upper_mark_eV": -1.1}, "As 4s": {"electrons_per_atom": 1.5, "centre_eV": -12.66, "lower_mark_eV": -13.6, "upper_mark_eV": -7.4}, "As 4p": {"electrons_per_atom": 3.4, "centre_eV": -5.27, "lower_mark_eV": -7.1, "upper_mark_eV": -1.8}}, "states_at_the_fermi_level_per_eV_per_atom": 0.49, "mean_states_per_eV_per_atom_in_ranges_from_the_fermi_level": {"−1.5 to 0 eV": 0.54, "−0.3 to 0 eV": 0.51, "0 to 0.3 eV": 0.53, "0 to 1.5 eV": 0.58}, "shares_at_the_fermi_level_percent": {"Rh 4d": 67, "As 4p": 17, "Hf 5d": 10, "As 4s": 2, "the rest": 4}, "states_at_the_fermi_level_per_eV_per_atom_of_its_element": {"Hf 5d": 0.51, "Rh 4d": 0.59, "As 4s": 0.032, "As 4p": 0.23}}, "ground_state": {"method": "r²SCAN", "program": "our DFT code", "energy_above_hull_meV_per_atom": 79, "magnetic_order": "none"}, "notes_on_the_results": {"notes": ["Within 1.5 eV of the Fermi level the density of states, per eV and atom and averaged over about 0.1 eV, is highest (1.25) at +1.05 eV. It stays above half of that from +0.88 to +1.33 eV. Within 1.5 eV of the Fermi level it is lowest (0.20) at +0.40 eV."]}, "run_times": {"this_property": ["Our DFT code, r²SCAN single point with density of states (11 atoms, 360 k-points, 2,178-point k-mesh for the density of states): 35 s on 16 vCPUs (AMD EPYC)."]}}